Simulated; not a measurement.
{"material": "amorphous Tm₀.₉Hf₀.₁O₁.₅₅ on 4H-SiC", "family": "amorphous insulators on GaN and silicon carbide", "design": {"channel": "4H-SiC", "host": "Tm", "guest": "Hf", "share": 0.1, "nitrogen": 0}, "what": "one periodic stack of partly crystallised Tm₀.₉Hf₀.₁O₁.₅₅ and 4H-SiC(0001), with two interfaces", "formula": "Hf4Tm32C120H24O68Si120", "method": "Quenched from the melt with the learned potential PET-MAD, and partly relaxed in r²SCAN (our DFT code) with the channel's inner planes held. The barriers use this stack's line-up, HSE06 edges for the channel, and dielectric-dependent PBE0 edges for the vibrating glass. The channel is two mirrored halves, whose backs are capped with hydrogen and face each other across a gap.", "check_against_measurements": {"summary": "Barriers for holes were compared with 18 photoemission values from three groups, mostly of simple oxides on GaN. A change of insulator within one group's values was 0.63 eV off, against 1.03 eV for predicting no change, but among the metal oxides alone it was hardly better than predicting no change. Barriers for electrons failed the same check (1.6 eV off, no better than no change), and oxynitrides, the interface's own dipole and the other properties are unchecked.", "properties": {"barrier for holes": {"bar": "missed, with an error in a change of 0.63 eV, where 0.5 was allowed and predicting no change gives 1.03", "least_change_taken_as_resolved": "0.65 eV"}}, "failed": {"barrier for electrons": "an error in a change of 1.63 eV, against a bar of 0.50 and 1.60 for predicting no change"}}, "known_limit": "Against 12 measured cases on GaN and SiC, ten of this method's conduction edges were within about 0.8 eV, as often high as low. MgO's was about 3 eV too low, and that of an oxide of Al and Ti 1.5 eV too high. So a change in the barrier for electrons between insulators was no better than predicting none. Where our DFT code holds a lanthanide's 4f shell in the core, it uses pslibrary's PAW files with an added f projector. That projector was set by agreement with VASP, so a repeat in VASP isn't wholly independent.", "caveats": ["The learned potential treated Tm as Lu. DFT has Tm with its 4f shell in the core, so the edges leave out any 4f levels.", "By our own rule, a cell is partly crystallised if its cations' strongest Bragg peak is over half a perfect crystal's. Glassy ones have 0.15 to 0.4 of it, and some lie between.", "The hybrid's gaps of these glasses can miss those of real films by about 2 eV either way. Silica's is 9.9 eV against a measured 8.9 (Afanas'ev and Stesmans, 2000), and MgO's barriers on GaN are 2.3 eV for holes and 0.1 for electrons, against a measured 1.2 and 2.8 (Supardan and colleagues, 2019)."], "quench_ps": 13.8, "partly_crystallised": true, "strongest_bragg_peak_of_the_cations": 0.538, "barriers_ev": {"electrons": 0.175, "holes": 2.556}, "r2scan_gap_at_one_k_point_ev": 2.275, "largest_force_left_ev_angstrom": 0.076, "structure_from_learned_potential": {"lattice_angstrom": [[9.228, 5.328, 0.0], [-9.228, 5.328, 0.0], [0.0, 0.0, 44.61]], "sites_fractional": [["Si", 0.9985, 0.5005, 0.6136], ["Si", 0.1648, 0.8374, 0.6152], ["Si", 0.9973, 0.0009, 0.6152], ["Si", 0.1648, 0.3333, 0.6152], ["Si", 0.3323, 0.6682, 0.6148], ["Si", 0.3295, 0.1662, 0.6145], ["Si", 0.4969, 0.4992, 0.6137], ["Si", 0.6641, 0.8364, 0.6135], ["Si", 0.4992, 0.0046, 0.6154], ["Si", 0.6655, 0.3354, 0.6142], ["Si", 0.8297, 0.6686, 0.6128], ["Si", 0.832, 0.1697, 0.6141], ["C", 0.1657, 0.6694, 0.601], ["C", 0.3317, 0.0014, 0.6006], ["C", 0.1639, 0.1664, 0.6006], ["C", 0.3315, 0.5011, 0.6005], ["C", 0.4975, 0.836, 0.6005], ["C", 0.4975, 0.3328, 0.6003], ["C", 0.6627, 0.6679, 0.5998], ["C", 0.8323, 0.0022, 0.6004], ["C", 0.6655, 0.169, 0.6003], ["C", 0.8319, 0.5014, 0.5999], ["C", 0.9983, 0.8355, 0.6002], ["C", 0.9991, 0.3345, 0.6], ["Si", 0.1667, 0.6674, 0.5582], ["Si", 0.333, 0.0001, 0.5582], ["Si", 0.166, 0.1665, 0.5582], ["Si", 0.3329, 0.5002, 0.5581], ["Si", 0.4993, 0.8338, 0.5581], ["Si", 0.4993, 0.3329, 0.5579], ["Si", 0.6657, 0.6668, 0.5576], ["Si", 0.8334, 0.0005, 0.558], ["Si", 0.6663, 0.1669, 0.558], ["Si", 0.8331, 0.5, 0.5577], ["Si", 0.0001, 0.8341, 0.5579], ["Si", 0.9999, 0.3334, 0.5579], ["C", 0.1667, 0.5, 0.5439], ["C", 0.3333, 0.8333, 0.5439], ["C", 0.1667, 1.0, 0.5439], ["C", 0.3333, 0.3333, 0.5439], ["C", 0.5, 0.6667, 0.5439], ["C", 0.5, 0.1667, 0.5439], ["C", 0.6667, 0.5, 0.5439], ["C", 0.8333, 0.8333, 0.5439], ["C", 0.6667, 1.0, 0.5439], ["C", 0.8333, 0.3333, 0.5439], ["C", 0.0, 0.6667, 0.5439], ["C", 0.0, 0.1667, 0.5439], ["Si", 0.1667, 0.5, 0.5014], ["Si", 0.3333, 0.8333, 0.5014], ["Si", 0.1667, 1.0, 0.5014], ["Si", 0.3333, 0.3333, 0.5014], ["Si", 0.5, 0.6667, 0.5014], ["Si", 0.5, 0.1667, 0.5014], ["Si", 0.6667, 0.5, 0.5014], ["Si", 0.8333, 0.8333, 0.5014], ["Si", 0.6667, 1.0, 0.5014], ["Si", 0.8333, 0.3333, 0.5014], ["Si", 0.0, 0.6667, 0.5014], ["Si", 0.0, 0.1667, 0.5014], ["C", 0.1667, 0.6667, 0.4873], ["C", 0.3333, 0.0, 0.4873], ["C", 0.1667, 0.1667, 0.4873], ["C", 0.3333, 0.5, 0.4873], ["C", 0.5, 0.8333, 0.4873], ["C", 0.5, 0.3333, 0.4873], ["C", 0.6667, 0.6667, 0.4873], ["C", 0.8333, 0.0, 0.4873], ["C", 0.6667, 0.1667, 0.4873], ["C", 0.8333, 0.5, 0.4873], ["C", 0.0, 0.8333, 0.4873], ["C", 0.0, 0.3333, 0.4873], ["Si", 0.1667, 0.6667, 0.445], ["Si", 0.3333, 0.0, 0.445], ["Si", 0.1667, 0.1667, 0.445], ["Si", 0.3333, 0.5, 0.445], ["Si", 0.5, 0.8333, 0.445], ["Si", 0.5, 0.3333, 0.445], ["Si", 0.6667, 0.6667, 0.445], ["Si", 0.8333, 0.0, 0.445], ["Si", 0.6667, 0.1667, 0.445], ["Si", 0.8333, 0.5, 0.445], ["Si", 0.0, 0.8333, 0.445], ["Si", 0.0, 0.3333, 0.445], ["C", 1.0, 0.5, 0.431], ["C", 0.1667, 0.8333, 0.431], ["C", 0.0, 0.0, 0.431], ["C", 0.1667, 0.3333, 0.431], ["C", 0.3333, 0.6667, 0.431], ["C", 0.3333, 0.1667, 0.431], ["C", 0.5, 0.5, 0.431], ["C", 0.6667, 0.8333, 0.431], ["C", 0.5, 1.0, 0.431], ["C", 0.6667, 0.3333, 0.431], ["C", 0.8333, 0.6667, 0.431], ["C", 0.8333, 0.1667, 0.431], ["Si", 1.0, 0.5, 0.3885], ["Si", 0.1667, 0.8333, 0.3885], ["Si", 0.0, 0.0, 0.3885], ["Si", 0.1667, 0.3333, 0.3885], ["Si", 0.3333, 0.6667, 0.3885], ["Si", 0.3333, 0.1667, 0.3885], ["Si", 0.5, 0.5, 0.3885], ["Si", 0.6667, 0.8333, 0.3885], ["Si", 0.5, 1.0, 0.3885], ["Si", 0.6667, 0.3333, 0.3885], ["Si", 0.8333, 0.6667, 0.3885], ["Si", 0.8333, 0.1667, 0.3885], ["C", 0.1667, 0.6667, 0.3744], ["C", 0.3333, 0.0, 0.3744], ["C", 0.1667, 0.1667, 0.3744], ["C", 0.3333, 0.5, 0.3744], ["C", 0.5, 0.8333, 0.3744], ["C", 0.5, 0.3333, 0.3744], ["C", 0.6667, 0.6667, 0.3744], ["C", 0.8333, 0.0, 0.3744], ["C", 0.6667, 0.1667, 0.3744], ["C", 0.8333, 0.5, 0.3744], ["C", 0.0, 0.8333, 0.3744], ["C", 0.0, 0.3333, 0.3744], ["H", 0.1667, 0.6667, 0.3504], ["H", 0.3333, 0.0, 0.3504], ["H", 0.1667, 0.1667, 0.3504], ["H", 0.3333, 0.5, 0.3504], ["H", 0.5, 0.8333, 0.3504], ["H", 0.5, 0.3333, 0.3504], ["H", 0.6667, 0.6667, 0.3504], ["H", 0.8333, 0.0, 0.3504], ["H", 0.6667, 0.1667, 0.3504], ["H", 0.8333, 0.5, 0.3504], ["H", 0.0, 0.8333, 0.3504], ["H", 0.0, 0.3333, 0.3504], ["Si", 0.0033, 0.5021, 0.0009], ["Si", 0.1714, 0.8362, 0.9999], ["Si", 0.9981, 0.9986, 0.9999], ["Si", 0.1661, 0.3316, 0.9999], ["Si", 0.333, 0.6689, 0.0008], ["Si", 0.3324, 0.167, 0.0002], ["Si", 0.4957, 0.4975, 0.0013], ["Si", 0.6647, 0.8299, 0.9995], ["Si", 0.5016, 0.0074, 0.9992], ["Si", 0.6674, 0.3367, 0.0012], ["Si", 0.832, 0.6653, 0.9989], ["Si", 0.8349, 0.1728, 0.9988], ["C", 0.1673, 0.6688, 0.0146], ["C", 0.3347, 0.002, 0.0144], ["C", 0.1652, 0.1651, 0.0139], ["C", 0.3309, 0.5008, 0.0147], ["C", 0.5012, 0.8372, 0.013], ["C", 0.4994, 0.3328, 0.0148], ["C", 0.6666, 0.6658, 0.0139], ["C", 0.8311, 0.0013, 0.0128], ["C", 0.6682, 0.17, 0.0139], ["C", 0.835, 0.5018, 0.0139], ["C", 0.0002, 0.8321, 0.0133], ["C", 0.0005, 0.3344, 0.0143], ["Si", 0.1667, 0.667, 0.0567], ["Si", 0.3336, 0.0003, 0.0565], ["Si", 0.1663, 0.1662, 0.0563], ["Si", 0.3326, 0.5001, 0.0566], ["Si", 0.5004, 0.8343, 0.0561], ["Si", 0.4998, 0.3329, 0.0568], ["Si", 0.6671, 0.6669, 0.0563], ["Si", 0.8328, 0.0004, 0.0559], ["Si", 0.6669, 0.167, 0.0564], ["Si", 0.8337, 0.5006, 0.0565], ["Si", 0.0, 0.833, 0.056], ["Si", 1.0, 0.3333, 0.0564], ["C", 0.1667, 0.5, 0.0704], ["C", 0.3333, 0.8333, 0.0704], ["C", 0.1667, 1.0, 0.0704], ["C", 0.3333, 0.3333, 0.0704], ["C", 0.5, 0.6667, 0.0704], ["C", 0.5, 0.1667, 0.0704], ["C", 0.6667, 0.5, 0.0704], ["C", 0.8333, 0.8333, 0.0704], ["C", 0.6667, 1.0, 0.0704], ["C", 0.8333, 0.3333, 0.0704], ["C", 0.0, 0.6667, 0.0704], ["C", 0.0, 0.1667, 0.0704], ["Si", 0.1667, 0.5, 0.1129], ["Si", 0.3333, 0.8333, 0.1129], ["Si", 0.1667, 1.0, 0.1129], ["Si", 0.3333, 0.3333, 0.1129], ["Si", 0.5, 0.6667, 0.1129], ["Si", 0.5, 0.1667, 0.1129], ["Si", 0.6667, 0.5, 0.1129], ["Si", 0.8333, 0.8333, 0.1129], ["Si", 0.6667, 1.0, 0.1129], ["Si", 0.8333, 0.3333, 0.1129], ["Si", 0.0, 0.6667, 0.1129], ["Si", 0.0, 0.1667, 0.1129], ["C", 0.1667, 0.6667, 0.127], ["C", 0.3333, 0.0, 0.127], ["C", 0.1667, 0.1667, 0.127], ["C", 0.3333, 0.5, 0.127], ["C", 0.5, 0.8333, 0.127], ["C", 0.5, 0.3333, 0.127], ["C", 0.6667, 0.6667, 0.127], ["C", 0.8333, 0.0, 0.127], ["C", 0.6667, 0.1667, 0.127], ["C", 0.8333, 0.5, 0.127], ["C", 0.0, 0.8333, 0.127], ["C", 0.0, 0.3333, 0.127], ["Si", 0.1667, 0.6667, 0.1693], ["Si", 0.3333, 0.0, 0.1693], ["Si", 0.1667, 0.1667, 0.1693], ["Si", 0.3333, 0.5, 0.1693], ["Si", 0.5, 0.8333, 0.1693], ["Si", 0.5, 0.3333, 0.1693], ["Si", 0.6667, 0.6667, 0.1693], ["Si", 0.8333, 0.0, 0.1693], ["Si", 0.6667, 0.1667, 0.1693], ["Si", 0.8333, 0.5, 0.1693], ["Si", 0.0, 0.8333, 0.1693], ["Si", 0.0, 0.3333, 0.1693], ["C", 1.0, 0.5, 0.1833], ["C", 0.1667, 0.8333, 0.1833], ["C", 0.0, 0.0, 0.1833], ["C", 0.1667, 0.3333, 0.1833], ["C", 0.3333, 0.6667, 0.1833], ["C", 0.3333, 0.1667, 0.1833], ["C", 0.5, 0.5, 0.1833], ["C", 0.6667, 0.8333, 0.1833], ["C", 0.5, 1.0, 0.1833], ["C", 0.6667, 0.3333, 0.1833], ["C", 0.8333, 0.6667, 0.1833], ["C", 0.8333, 0.1667, 0.1833], ["Si", 1.0, 0.5, 0.2258], ["Si", 0.1667, 0.8333, 0.2258], ["Si", 0.0, 0.0, 0.2258], ["Si", 0.1667, 0.3333, 0.2258], ["Si", 0.3333, 0.6667, 0.2258], ["Si", 0.3333, 0.1667, 0.2258], ["Si", 0.5, 0.5, 0.2258], ["Si", 0.6667, 0.8333, 0.2258], ["Si", 0.5, 1.0, 0.2258], ["Si", 0.6667, 0.3333, 0.2258], ["Si", 0.8333, 0.6667, 0.2258], ["Si", 0.8333, 0.1667, 0.2258], ["C", 0.1667, 0.6667, 0.2399], ["C", 0.3333, 0.0, 0.2399], ["C", 0.1667, 0.1667, 0.2399], ["C", 0.3333, 0.5, 0.2399], ["C", 0.5, 0.8333, 0.2399], ["C", 0.5, 0.3333, 0.2399], ["C", 0.6667, 0.6667, 0.2399], ["C", 0.8333, 0.0, 0.2399], ["C", 0.6667, 0.1667, 0.2399], ["C", 0.8333, 0.5, 0.2399], ["C", 0.0, 0.8333, 0.2399], ["C", 0.0, 0.3333, 0.2399], ["H", 0.1667, 0.6667, 0.2639], ["H", 0.3333, 0.0, 0.2639], ["H", 0.1667, 0.1667, 0.2639], ["H", 0.3333, 0.5, 0.2639], ["H", 0.5, 0.8333, 0.2639], ["H", 0.5, 0.3333, 0.2639], ["H", 0.6667, 0.6667, 0.2639], ["H", 0.8333, 0.0, 0.2639], ["H", 0.6667, 0.1667, 0.2639], ["H", 0.8333, 0.5, 0.2639], ["H", 0.0, 0.8333, 0.2639], ["H", 0.0, 0.3333, 0.2639], ["Tm", 0.8364, 0.0209, 0.6825], ["O", 0.3318, 0.6682, 0.6519], ["Tm", 0.5065, 0.7498, 0.8698], ["O", 0.0232, 0.5143, 0.8299], ["O", 0.6469, 0.8313, 0.7052], ["Tm", 0.8619, 0.8585, 0.8645], ["Tm", 0.4371, 0.8988, 0.8052], ["O", 0.3278, 0.6761, 0.964], ["O", 0.8326, 0.1759, 0.7121], ["O", 0.8096, 0.654, 0.707], ["Tm", 0.1809, 0.4899, 0.6824], ["Tm", 0.3794, 0.8516, 0.9316], ["O", 0.3383, 0.1814, 0.7158], ["O", 0.837, 0.183, 0.9618], ["Hf", 0.8485, 0.413, 0.9318], ["Tm", 0.6529, 0.663, 0.6792], ["O", 0.6488, 0.3143, 0.714], ["O", 0.6899, 0.2476, 0.9105], ["O", 0.5127, 0.4351, 0.8354], ["O", 0.99, 0.0264, 0.715], ["O", 0.1802, 0.7783, 0.902], ["Tm", 0.5259, 0.2724, 0.8109], ["Tm", 0.5696, 0.6212, 0.9303], ["Tm", 0.51, 0.7484, 0.7435], ["O", 0.0008, 0.5084, 0.7056], ["O", 0.3254, 0.1642, 0.6516], ["Hf", 0.1365, 0.0882, 0.806], ["O", 0.8528, 0.559, 0.9016], ["O", 0.4752, 0.9398, 0.727], ["O", 0.0104, 0.5023, 0.9636], ["Tm", 0.7065, 0.5031, 0.7456], ["O", 0.5071, 0.4893, 0.713], ["Tm", 0.6437, 0.4642, 0.8732], ["Hf", 0.497, 0.2179, 0.9345], ["O", 0.6567, 0.6723, 0.8832], ["O", 0.8617, 0.1536, 0.7873], ["O", 0.6733, 0.3422, 0.9637], ["O", 0.421, 0.9109, 0.8535], ["O", 0.5002, 0.0099, 0.6517], ["Tm", 0.989, 0.2362, 0.7463], ["O", 0.3134, 0.6651, 0.7138], ["O", 0.7652, 0.735, 0.8229], ["O", 0.1782, 0.3508, 0.7182], ["Tm", 0.4953, 0.1335, 0.7402], ["O", 0.1066, 0.8328, 0.7133], ["O", 0.6611, 0.8168, 0.962], ["O", 0.1565, 0.8447, 0.6521], ["Tm", 0.0078, 0.8225, 0.9372], ["O", 0.0313, 0.4367, 0.7694], ["Tm", 0.9215, 0.8291, 0.7391], ["O", 0.6664, 0.3389, 0.6512], ["O", 0.6635, 0.8401, 0.6504], ["O", 0.4921, 0.3358, 0.7668], ["Tm", 0.1922, 0.4901, 0.9361], ["Tm", 0.8516, 0.3347, 0.8061], ["O", 0.6794, 0.2732, 0.8449], ["Tm", 0.791, 0.9511, 0.806], ["O", 0.8311, 0.1738, 0.6509], ["Tm", 0.1283, 0.6572, 0.7411], ["O", 0.5195, 0.3909, 0.9115], ["O", 0.5795, 0.8375, 0.7878], ["O", 0.0296, 0.7868, 0.8511], ["O", 0.3027, 0.0837, 0.8257], ["O", 0.249, 0.738, 0.7838], ["O", 0.0143, 0.4321, 0.9059], ["Tm", 0.1617, 0.0266, 0.6855], ["Tm", 0.8149, 0.3211, 0.6834], ["O", 0.4102, 0.0601, 0.9027], ["O", 0.1648, 0.3351, 0.6512], ["O", 0.3417, 0.1703, 0.9637], ["O", 0.997, 0.056, 0.8369], ["Tm", 0.9242, 0.6847, 0.806], ["O", 0.3964, 0.6427, 0.8299], ["O", 0.1639, 0.3288, 0.9637], ["O", 0.6003, 0.9251, 0.9085], ["O", 0.8316, 0.6595, 0.9616], ["O", 0.994, 0.0002, 0.6523], ["O", 0.5006, 0.0252, 0.9623], ["O", 0.8221, 0.6692, 0.6493], ["Tm", 0.6211, 0.0874, 0.8754], ["O", 0.3858, 0.6291, 0.9092], ["O", 0.3754, 0.5365, 0.7691], ["O", 0.9928, 0.9135, 0.785], ["Tm", 0.9852, 0.6726, 0.6782], ["O", 0.7504, 0.4572, 0.7949], ["Tm", 0.5512, 0.6032, 0.8033], ["Tm", 0.2541, 0.9495, 0.8676], ["Tm", 0.2086, 0.5386, 0.801], ["O", 0.5385, 0.1062, 0.7858], ["O", 0.9422, 0.6566, 0.7598], ["Tm", 0.0351, 0.5981, 0.8748], ["O", 0.1782, 0.239, 0.7756], ["O", 0.4835, 0.4886, 0.9656], ["O", 0.1841, 0.8415, 0.9631], ["O", 0.9255, 0.9263, 0.908], ["O", 0.6906, 0.6899, 0.7608], ["O", 0.704, 0.9484, 0.8504], ["O", 0.996, 0.4989, 0.6506], ["Hf", 0.34, 0.3613, 0.7421], ["Tm", 0.8082, 0.0002, 0.9368], ["O", 0.5009, 0.4925, 0.6507], ["Tm", 0.4624, 0.8498, 0.683], ["Tm", 0.4923, 0.3208, 0.6798], ["O", 0.9835, 0.9834, 0.9633]]}, "structure_after_r2scan": {"lattice_angstrom": [[9.228, 5.328, 0.0], [-9.228, 5.328, 0.0], [0.0, 0.0, 44.61]], "sites_fractional": [["Si", 0.0008, 0.4975, 0.6131], ["Si", 0.1681, 0.8365, 0.6145], ["Si", 0.0019, 0.9991, 0.6149], ["Si", 0.1656, 0.3299, 0.6148], ["Si", 0.3339, 0.666, 0.6148], ["Si", 0.3329, 0.1655, 0.6142], ["Si", 0.4995, 0.4973, 0.6144], ["Si", 0.6662, 0.8338, 0.614], ["Si", 0.5005, 0.0016, 0.6158], ["Si", 0.6701, 0.3336, 0.6139], ["Si", 0.8344, 0.6669, 0.6126], ["Si", 0.8336, 0.1658, 0.614], ["C", 0.1677, 0.6677, 0.6009], ["C", 0.3347, 0.0005, 0.6005], ["C", 0.167, 0.165, 0.6003], ["C", 0.3336, 0.499, 0.6008], ["C", 0.4998, 0.8339, 0.6008], ["C", 0.5011, 0.3321, 0.6006], ["C", 0.6657, 0.666, 0.6004], ["C", 0.8346, 0.9992, 0.6007], ["C", 0.667, 0.166, 0.6004], ["C", 0.8347, 0.4999, 0.5996], ["C", 0.0011, 0.8339, 0.5999], ["C", 0.0002, 0.3314, 0.5998], ["Si", 0.167, 0.6671, 0.5582], ["Si", 0.3336, 1.0, 0.5582], ["Si", 0.1665, 0.1661, 0.5581], ["Si", 0.3334, 0.4998, 0.5583], ["Si", 0.4998, 0.8335, 0.5583], ["Si", 0.5, 0.3329, 0.558], ["Si", 0.666, 0.6665, 0.5579], ["Si", 0.8338, 0.9999, 0.5581], ["Si", 0.6664, 0.1663, 0.5581], ["Si", 0.8335, 0.4997, 0.5576], ["Si", 0.0005, 0.8338, 0.5578], ["Si", 1.0, 0.3328, 0.5578], ["C", 0.1667, 0.5, 0.5439], ["C", 0.3333, 0.8333, 0.5439], ["C", 0.1667, 1.0, 0.5439], ["C", 0.3333, 0.3333, 0.5439], ["C", 0.5, 0.6667, 0.5439], ["C", 0.5, 0.1667, 0.5439], ["C", 0.6667, 0.5, 0.5439], ["C", 0.8333, 0.8333, 0.5439], ["C", 0.6667, 1.0, 0.5439], ["C", 0.8333, 0.3333, 0.5439], ["C", 0.0, 0.6667, 0.5439], ["C", 0.0, 0.1667, 0.5439], ["Si", 0.1667, 0.5, 0.5014], ["Si", 0.3333, 0.8333, 0.5014], ["Si", 0.1667, 1.0, 0.5014], ["Si", 0.3333, 0.3333, 0.5014], ["Si", 0.5, 0.6667, 0.5014], ["Si", 0.5, 0.1667, 0.5014], ["Si", 0.6667, 0.5, 0.5014], ["Si", 0.8333, 0.8333, 0.5014], ["Si", 0.6667, 1.0, 0.5014], ["Si", 0.8333, 0.3333, 0.5014], ["Si", 0.0, 0.6667, 0.5014], ["Si", 0.0, 0.1667, 0.5014], ["C", 0.1667, 0.6667, 0.4873], ["C", 0.3333, 0.0, 0.4873], ["C", 0.1667, 0.1667, 0.4873], ["C", 0.3333, 0.5, 0.4873], ["C", 0.5, 0.8333, 0.4873], ["C", 0.5, 0.3333, 0.4873], ["C", 0.6667, 0.6667, 0.4873], ["C", 0.8333, 0.0, 0.4873], ["C", 0.6667, 0.1667, 0.4873], ["C", 0.8333, 0.5, 0.4873], ["C", 0.0, 0.8333, 0.4873], ["C", 0.0, 0.3333, 0.4873], ["Si", 0.1667, 0.6667, 0.445], ["Si", 0.3333, 0.0, 0.445], ["Si", 0.1667, 0.1667, 0.445], ["Si", 0.3333, 0.5, 0.445], ["Si", 0.5, 0.8333, 0.445], ["Si", 0.5, 0.3333, 0.445], ["Si", 0.6667, 0.6667, 0.445], ["Si", 0.8333, 0.0, 0.445], ["Si", 0.6667, 0.1667, 0.445], ["Si", 0.8333, 0.5, 0.445], ["Si", 0.0, 0.8333, 0.445], ["Si", 0.0, 0.3333, 0.445], ["C", 1.0, 0.5, 0.431], ["C", 0.1667, 0.8333, 0.431], ["C", 0.0, 0.0, 0.431], ["C", 0.1667, 0.3333, 0.431], ["C", 0.3333, 0.6667, 0.431], ["C", 0.3333, 0.1667, 0.431], ["C", 0.5, 0.5, 0.431], ["C", 0.6667, 0.8333, 0.431], ["C", 0.5, 1.0, 0.431], ["C", 0.6667, 0.3333, 0.431], ["C", 0.8333, 0.6667, 0.431], ["C", 0.8333, 0.1667, 0.431], ["Si", 1.0, 0.5, 0.3885], ["Si", 0.1667, 0.8333, 0.3885], ["Si", 0.0, 0.0, 0.3885], ["Si", 0.1667, 0.3333, 0.3885], ["Si", 0.3333, 0.6667, 0.3885], ["Si", 0.3333, 0.1667, 0.3885], ["Si", 0.5, 0.5, 0.3885], ["Si", 0.6667, 0.8333, 0.3885], ["Si", 0.5, 1.0, 0.3885], ["Si", 0.6667, 0.3333, 0.3885], ["Si", 0.8333, 0.6667, 0.3885], ["Si", 0.8333, 0.1667, 0.3885], ["C", 0.1667, 0.6667, 0.3744], ["C", 0.3333, 0.0, 0.3744], ["C", 0.1667, 0.1667, 0.3744], ["C", 0.3333, 0.5, 0.3744], ["C", 0.5, 0.8333, 0.3744], ["C", 0.5, 0.3333, 0.3744], ["C", 0.6667, 0.6667, 0.3744], ["C", 0.8333, 0.0, 0.3744], ["C", 0.6667, 0.1667, 0.3744], ["C", 0.8333, 0.5, 0.3744], ["C", 0.0, 0.8333, 0.3744], ["C", 0.0, 0.3333, 0.3744], ["H", 0.1667, 0.6667, 0.3504], ["H", 0.3333, 0.0, 0.3504], ["H", 0.1667, 0.1667, 0.3504], ["H", 0.3333, 0.5, 0.3504], ["H", 0.5, 0.8333, 0.3504], ["H", 0.5, 0.3333, 0.3504], ["H", 0.6667, 0.6667, 0.3504], ["H", 0.8333, 0.0, 0.3504], ["H", 0.6667, 0.1667, 0.3504], ["H", 0.8333, 0.5, 0.3504], ["H", 0.0, 0.8333, 0.3504], ["H", 0.0, 0.3333, 0.3504], ["Si", 0.0025, 0.5049, 0.0016], ["Si", 0.1718, 0.8352, 0.9999], ["Si", 0.0009, 0.9955, 0.9999], ["Si", 0.162, 0.3276, 0.0006], ["Si", 0.3302, 0.6662, 0.0008], ["Si", 0.3346, 0.1671, 0.9992], ["Si", 0.49, 0.4968, 0.0001], ["Si", 0.664, 0.8301, 0.9992], ["Si", 0.5014, 0.0048, 0.9993], ["Si", 0.6694, 0.3358, 0.0004], ["Si", 0.827, 0.6634, 0.0003], ["Si", 0.8355, 0.1728, 0.9989], ["C", 0.1678, 0.669, 0.0151], ["C", 0.3353, 0.0021, 0.0141], ["C", 0.1666, 0.1633, 0.0139], ["C", 0.3276, 0.4982, 0.0148], ["C", 0.4999, 0.8351, 0.0129], ["C", 0.5007, 0.3347, 0.0135], ["C", 0.6617, 0.6643, 0.0139], ["C", 0.8329, 0.0013, 0.0122], ["C", 0.6682, 0.1684, 0.0137], ["C", 0.833, 0.5012, 0.0144], ["C", 0.9989, 0.829, 0.0138], ["C", 0.9989, 0.3347, 0.0144], ["Si", 0.1669, 0.6671, 0.0568], ["Si", 0.3336, 0.0004, 0.0562], ["Si", 0.1669, 0.1657, 0.0562], ["Si", 0.332, 0.4996, 0.0566], ["Si", 0.5, 0.8338, 0.056], ["Si", 0.5001, 0.3335, 0.0561], ["Si", 0.6656, 0.6661, 0.0563], ["Si", 0.8331, 0.0005, 0.0557], ["Si", 0.667, 0.1668, 0.0562], ["Si", 0.833, 0.5002, 0.0566], ["Si", 0.0, 0.8322, 0.0562], ["Si", 0.9995, 0.3333, 0.0565], ["C", 0.1667, 0.5, 0.0704], ["C", 0.3333, 0.8333, 0.0704], ["C", 0.1667, 1.0, 0.0704], ["C", 0.3333, 0.3333, 0.0704], ["C", 0.5, 0.6667, 0.0704], ["C", 0.5, 0.1667, 0.0704], ["C", 0.6667, 0.5, 0.0704], ["C", 0.8333, 0.8333, 0.0704], ["C", 0.6667, 1.0, 0.0704], ["C", 0.8333, 0.3333, 0.0704], ["C", 0.0, 0.6667, 0.0704], ["C", 0.0, 0.1667, 0.0704], ["Si", 0.1667, 0.5, 0.1129], ["Si", 0.3333, 0.8333, 0.1129], ["Si", 0.1667, 1.0, 0.1129], ["Si", 0.3333, 0.3333, 0.1129], ["Si", 0.5, 0.6667, 0.1129], ["Si", 0.5, 0.1667, 0.1129], ["Si", 0.6667, 0.5, 0.1129], ["Si", 0.8333, 0.8333, 0.1129], ["Si", 0.6667, 1.0, 0.1129], ["Si", 0.8333, 0.3333, 0.1129], ["Si", 0.0, 0.6667, 0.1129], ["Si", 0.0, 0.1667, 0.1129], ["C", 0.1667, 0.6667, 0.127], ["C", 0.3333, 0.0, 0.127], ["C", 0.1667, 0.1667, 0.127], ["C", 0.3333, 0.5, 0.127], ["C", 0.5, 0.8333, 0.127], ["C", 0.5, 0.3333, 0.127], ["C", 0.6667, 0.6667, 0.127], ["C", 0.8333, 0.0, 0.127], ["C", 0.6667, 0.1667, 0.127], ["C", 0.8333, 0.5, 0.127], ["C", 0.0, 0.8333, 0.127], ["C", 0.0, 0.3333, 0.127], ["Si", 0.1667, 0.6667, 0.1693], ["Si", 0.3333, 0.0, 0.1693], ["Si", 0.1667, 0.1667, 0.1693], ["Si", 0.3333, 0.5, 0.1693], ["Si", 0.5, 0.8333, 0.1693], ["Si", 0.5, 0.3333, 0.1693], ["Si", 0.6667, 0.6667, 0.1693], ["Si", 0.8333, 0.0, 0.1693], ["Si", 0.6667, 0.1667, 0.1693], ["Si", 0.8333, 0.5, 0.1693], ["Si", 0.0, 0.8333, 0.1693], ["Si", 0.0, 0.3333, 0.1693], ["C", 1.0, 0.5, 0.1833], ["C", 0.1667, 0.8333, 0.1833], ["C", 0.0, 0.0, 0.1833], ["C", 0.1667, 0.3333, 0.1833], ["C", 0.3333, 0.6667, 0.1833], ["C", 0.3333, 0.1667, 0.1833], ["C", 0.5, 0.5, 0.1833], ["C", 0.6667, 0.8333, 0.1833], ["C", 0.5, 1.0, 0.1833], ["C", 0.6667, 0.3333, 0.1833], ["C", 0.8333, 0.6667, 0.1833], ["C", 0.8333, 0.1667, 0.1833], ["Si", 1.0, 0.5, 0.2258], ["Si", 0.1667, 0.8333, 0.2258], ["Si", 0.0, 0.0, 0.2258], ["Si", 0.1667, 0.3333, 0.2258], ["Si", 0.3333, 0.6667, 0.2258], ["Si", 0.3333, 0.1667, 0.2258], ["Si", 0.5, 0.5, 0.2258], ["Si", 0.6667, 0.8333, 0.2258], ["Si", 0.5, 1.0, 0.2258], ["Si", 0.6667, 0.3333, 0.2258], ["Si", 0.8333, 0.6667, 0.2258], ["Si", 0.8333, 0.1667, 0.2258], ["C", 0.1667, 0.6667, 0.2399], ["C", 0.3333, 0.0, 0.2399], ["C", 0.1667, 0.1667, 0.2399], ["C", 0.3333, 0.5, 0.2399], ["C", 0.5, 0.8333, 0.2399], ["C", 0.5, 0.3333, 0.2399], ["C", 0.6667, 0.6667, 0.2399], ["C", 0.8333, 0.0, 0.2399], ["C", 0.6667, 0.1667, 0.2399], ["C", 0.8333, 0.5, 0.2399], ["C", 0.0, 0.8333, 0.2399], ["C", 0.0, 0.3333, 0.2399], ["H", 0.1667, 0.6667, 0.2639], ["H", 0.3333, 0.0, 0.2639], ["H", 0.1667, 0.1667, 0.2639], ["H", 0.3333, 0.5, 0.2639], ["H", 0.5, 0.8333, 0.2639], ["H", 0.5, 0.3333, 0.2639], ["H", 0.6667, 0.6667, 0.2639], ["H", 0.8333, 0.0, 0.2639], ["H", 0.6667, 0.1667, 0.2639], ["H", 0.8333, 0.5, 0.2639], ["H", 0.0, 0.8333, 0.2639], ["H", 0.0, 0.3333, 0.2639], ["Tm", 0.8547, 0.018, 0.6823], ["O", 0.3345, 0.6655, 0.6519], ["Tm", 0.5423, 0.7387, 0.8695], ["O", 0.0466, 0.5032, 0.8297], ["O", 0.6772, 0.8286, 0.7063], ["Tm", 0.8931, 0.8431, 0.8648], ["Tm", 0.4665, 0.9031, 0.8031], ["O", 0.3242, 0.6674, 0.9639], ["O", 0.8611, 0.1788, 0.7116], ["O", 0.8324, 0.6476, 0.7071], ["Tm", 0.2021, 0.483, 0.6828], ["Tm", 0.4241, 0.8412, 0.9305], ["O", 0.3617, 0.1724, 0.7157], ["O", 0.8427, 0.1871, 0.9609], ["Hf", 0.8755, 0.3763, 0.9339], ["Tm", 0.6722, 0.6579, 0.6794], ["O", 0.6707, 0.3106, 0.7129], ["O", 0.7045, 0.2547, 0.9065], ["O", 0.5471, 0.4172, 0.8375], ["O", 0.0104, 0.021, 0.7153], ["O", 0.2412, 0.7497, 0.8975], ["Tm", 0.5605, 0.2626, 0.8106], ["Tm", 0.6188, 0.6144, 0.9322], ["Tm", 0.5377, 0.7372, 0.7441], ["O", 0.029, 0.5071, 0.7052], ["O", 0.3335, 0.1654, 0.6514], ["Hf", 0.1688, 0.0729, 0.8056], ["O", 0.8903, 0.5526, 0.9061], ["O", 0.4958, 0.928, 0.7274], ["O", 0.0038, 0.5137, 0.9649], ["Tm", 0.7338, 0.4961, 0.7454], ["O", 0.5329, 0.4853, 0.7137], ["Tm", 0.674, 0.4423, 0.8768], ["Hf", 0.5094, 0.2034, 0.9348], ["O", 0.6876, 0.6548, 0.8834], ["O", 0.8954, 0.135, 0.7869], ["O", 0.6834, 0.3358, 0.963], ["O", 0.4637, 0.905, 0.8514], ["O", 0.5001, 0.0018, 0.6525], ["Tm", 0.0171, 0.2214, 0.7453], ["O", 0.3435, 0.6552, 0.7138], ["O", 0.796, 0.7166, 0.8231], ["O", 0.2071, 0.3414, 0.7176], ["Tm", 0.5241, 0.1277, 0.7386], ["O", 0.1311, 0.827, 0.7131], ["O", 0.6636, 0.8212, 0.9618], ["O", 0.1635, 0.8458, 0.6515], ["Tm", 0.001, 0.7857, 0.9381], ["O", 0.0611, 0.4239, 0.7694], ["Tm", 0.9455, 0.8214, 0.7394], ["O", 0.6785, 0.3372, 0.651], ["O", 0.6655, 0.8345, 0.6514], ["O", 0.5207, 0.3311, 0.7675], ["Tm", 0.2513, 0.4826, 0.9359], ["Tm", 0.88, 0.3177, 0.804], ["O", 0.7168, 0.2599, 0.8428], ["Tm", 0.8186, 0.9294, 0.8054], ["O", 0.8321, 0.1635, 0.6508], ["Tm", 0.1582, 0.6575, 0.7402], ["O", 0.5357, 0.3832, 0.9134], ["O", 0.6015, 0.8248, 0.7894], ["O", 0.0566, 0.7669, 0.8538], ["O", 0.3356, 0.0551, 0.822], ["O", 0.2743, 0.7316, 0.7841], ["O", 0.0484, 0.4098, 0.9088], ["Tm", 0.1783, 0.0206, 0.6848], ["Tm", 0.8351, 0.3199, 0.6823], ["O", 0.4315, 0.0464, 0.9019], ["O", 0.1618, 0.3253, 0.6508], ["O", 0.3533, 0.1727, 0.9627], ["O", 0.0368, 0.0414, 0.8377], ["Tm", 0.9559, 0.6648, 0.8067], ["O", 0.4216, 0.6139, 0.8316], ["O", 0.1506, 0.3144, 0.9647], ["O", 0.6397, 0.9318, 0.9078], ["O", 0.8116, 0.6566, 0.9629], ["O", 0.0054, 0.9974, 0.6521], ["O", 0.5078, 0.0206, 0.9621], ["O", 0.8359, 0.6674, 0.6493], ["Tm", 0.6533, 0.0804, 0.874], ["O", 0.4419, 0.6407, 0.9115], ["O", 0.4026, 0.5263, 0.7699], ["O", 0.0233, 0.8988, 0.7856], ["Tm", 0.0035, 0.6683, 0.6773], ["O", 0.7796, 0.4444, 0.7937], ["Tm", 0.5764, 0.5815, 0.8047], ["Tm", 0.2867, 0.9255, 0.8667], ["Tm", 0.2377, 0.5324, 0.8011], ["O", 0.5878, 0.11, 0.7834], ["O", 0.9693, 0.6476, 0.7595], ["Tm", 0.0627, 0.5756, 0.8768], ["O", 0.2075, 0.2225, 0.7751], ["O", 0.4642, 0.4937, 0.9639], ["O", 0.1834, 0.838, 0.9634], ["O", 0.9303, 0.8997, 0.9097], ["O", 0.7192, 0.6849, 0.7618], ["O", 0.7419, 0.9324, 0.8506], ["O", 0.9999, 0.4927, 0.6501], ["Hf", 0.3663, 0.3525, 0.7425], ["Tm", 0.8333, 0.9969, 0.9377], ["O", 0.5061, 0.4911, 0.6516], ["Tm", 0.4842, 0.8414, 0.682], ["Tm", 0.5065, 0.3161, 0.6791], ["O", 0.9917, 0.9725, 0.9637]]}, "definitions": "The barrier for holes is the channel's valence edge less the insulator's, and that for electrons is the insulator's conduction edge less the channel's. By our own rule, the glass's valence edge passes over one filled level for every 20 anions, which in oxides usually puts it 0.2 to 0.7 eV under the highest, and with nitrogen can put it further. Its conduction edge passes over up to as many empty levels that are spread over fewer than ten atoms.", "run_times": ["r²SCAN and HSE06 on the channel's crystal in our DFT code (8 atoms): 8 s on 16 vCPUs (Intel Xeon).", "melt, quench and vibrations of the glass with PET-MAD, 6 runs (102 atoms): 2,178 to 2,396 s each on 4 vCPUs (AMD EPYC).", "r²SCAN relaxation of the glass in our DFT code, 6 runs (102 atoms): 205 to 801 s each on 16 vCPUs (Intel Xeon).", "levels of the glass in our DFT code, once with HSE06 and twice with dielectric-dependent PBE0, 6 runs (102 atoms): 375 to 832 s each on 16 vCPUs (Intel Xeon).", "melt and quench of the insulator on the channel with PET-MAD, 10 runs (272 atoms): 679 to 2,833 s each on 16 vCPUs (AMD EPYC, Intel Xeon).", "r²SCAN relaxation of the stack in our DFT code, 10 runs (368 atoms): 274 to 863 s each on 16 vCPUs (Intel Xeon)."]}